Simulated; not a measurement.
{"formula": "Zr2Rh5Ge", "space_group": "Pbam", "property": "relaxed structure and formation energy", "method": {"name": "r²SCAN", "program": "dft", "known_error": "On alloys and other crystals with few anions or none in our tests, it missed measured formation enthalpies by 0.05 eV per atom and volumes by 1.5% on average. Its competing phases and elements may have used any of our builds. Put on one zero, their energies agreed within 0.13 meV per atom in nine of ten, but about one magnetic run in fifty ended in another state."}, "notes": ["A learned potential took the relaxation's first steps, and DFT finished it. No distortion of lower symmetry was looked for, except any that an order of spins or orbitals brings, so the crystal may be unstable against one.", "The hull is built from a list of measured and predicted phases of these elements, in the same method. Most of those were relaxed by a learned potential and then loosely by DFT, which in a few left the potential's cell as it was.", "In our tests the cohesive energies of 22 transition metals missed by 0.4 eV per atom on average, and a compound carries its elements' errors in proportion.", "The states at the Fermi level are averaged over about 0.1 eV.", "A label such as Rh1 counts that element's sites, in the structure's order.", "The formation energy is relative to ω-Zr (lower in r²SCAN than its usual form), fcc Rh and diamond Ge.", "Our list of phases has no other structure of this formula, so none was compared."], "structure": {"cell": {"a": 5.556, "b": 10.906, "c": 4.028}, "sites": [["Zr", "4g", 0.1839, 0.1402, 0], ["Rh", "2b", 0, 0, 0.5], ["Rh", "4g", 0.1907, 0.3927, 0], ["Rh", "4h", 0.0626, 0.7448, 0.5], ["Ge", "2d", 0, 0.5, 0.5]], "relaxed_in": "r²SCAN", "before_relaxation": {"source": "a calculated one from the Alexandria database", "space_group": "Pbam", "cell": {"a": 5.608, "b": 11.027, "c": 4.056}, "sites": [["Zr", "4g", 0.1851, 0.1399, 0], ["Rh", "2b", 0, 0, 0.5], ["Rh", "4g", 0.1918, 0.3922, 0], ["Rh", "4h", 0.0611, 0.7453, 0.5], ["Ge", "2d", 0, 0.5, 0.5]]}}, "values": {"formation_energy_eV_per_atom": -0.906, "energy_above_hull_meV_per_atom": 0, "cohesive_energy_eV_per_atom": 6.21, "band_gap_eV": 0.0, "states_at_fermi_level_per_eV_per_atom": 0.45, "unenhanced_sommerfeld_coefficient_mJ_per_K2_per_mol_of_atoms": 1.06, "density_g_per_cm3": 10.47, "volume_Å3_per_atom": 15.25, "magnetic_order": "none", "dimensions_of_bonding": 3, "is_polar": false, "nearest_neighbours_Å": {"Rh–Ge": 2.56, "Zr–Rh": 2.71}, "neighbours": {"Zr": "10 Rh at 2.71 to 2.84 Å and 2 Ge at 3.08 Å [cuboctahedron]", "Rh1": "4 Zr at 2.73 Å, 2 Ge at 2.78 Å and 6 Rh (2 at 2.80 and 4 at 2.89 Å) [cuboctahedron]", "Rh2": "2 Ge at 2.56 Å, 4 Zr at 2.75 to 2.84 Å and 6 Rh (2 at 2.88, 2 at 2.89 and 2 at 2.92 Å)", "Rh3": "1 Ge at 2.69 Å, 4 Zr (2 at 2.71 and 2 at 2.74 Å) and 7 Rh at 2.78 to 2.92 Å [cuboctahedron]", "Ge": "8 Rh (4 at 2.56, 2 at 2.69 and 2 at 2.78 Å) and 4 Zr at 3.08 Å [cuboctahedron]"}, "shortest_distances_of_other_pairs_Å": {"Zr–Zr": 3.67}, "lowest_mixture_of_other_formulas": [{"formula": "ZrRh3", "space_group": "Pm-3m", "share_of_atoms": 0.643, "formation_energy_eV_per_atom": -0.74, "structure_is_from": "the Materials Project"}, {"formula": "Zr4Rh7Ge6", "space_group": "Im-3m", "share_of_atoms": 0.304, "formation_energy_eV_per_atom": -0.913, "structure_is_by_analogy": true}, {"formula": "ZrRhGe", "space_group": "Pnma", "share_of_atoms": 0.054, "formation_energy_eV_per_atom": -1.005, "structure_is_from": "the Materials Project"}], "energy_above_that_mixture_meV_per_atom": -100}, "notes_on_the_results": {"notes": ["The relaxed crystal is itself among the listed phases, one from Alexandria.", "No lower state came from starting with parallel spins."]}, "run_times": {"relaxation_and_ground_state": ["The learned potential PET-MAD, first guess at the structure, which DFT may not use (16 atoms): 18 s on 4 vCPUs (AMD EPYC).", "r²SCAN single point, 2 runs (16 atoms): 14 s (140 k-points, light settings) and 22 s (40 k-points, spin-polarised) on 4 vCPUs.", "r²SCAN single point, 3 runs (16 atoms): from 12 s to 14 s (both of those: 140 k-points, spin-polarised, light settings) on 16 vCPUs (AMD EPYC), summing to 40 s.", "r²SCAN relaxation (16 atoms, 168 k-points, 5 steps): 14 s on 16 vCPUs (AMD EPYC).", "r²SCAN single point with band energies (16 atoms, 180 k-points, bands at 183 k-points): 20 s on 16 vCPUs (AMD EPYC).", "Together these used 23 vCPU-minutes."]}}